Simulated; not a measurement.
{"film": "amorphous SiO₂ of ordinary density, built by bond switching", "guest": "Bi", "method": "Plane-wave PAW DFT in our DFT code, at Γ, in fixed periodic cells with one added atom of the guest. Many starts were proposed by a learned potential, and r²SCAN found every structure here, with a cutoff of 330 eV, coarse grids and a held total spin. Energies are single points at those structures, with a free spin and the program's search for lower electronic states, in r²SCAN, r²SCAN+rVV10 and PBEsol at 570 eV, and in HSE06 and DD-PBE0 at 510 eV. (The cutoffs are smooth, and the program's warnings quote their upper ends, 10% higher.) Another method may prefer another site, spin or path than r²SCAN's. DD-PBE0 is PBE0 with 1/ε∞ of exact exchange, here 0.47. A full shell with a wide gap was tested for a magnetic state only in r²SCAN. There is no spin–orbit coupling, and no thermal or zero-point term. A cell's highest filled and lowest empty Kohn–Sham levels are given where they lie at the guest, shifted for its images, which can put them outside the gap.", "cells": "The film is modelled by 5 periodic cells, with no surface, which were chosen from 12 for a low energy and a wide gap. Each was built from chosen groups, with no dangling bond, by Wooten, Winer and Weaire's bond switching on our own rough springs, at a chosen 2.2 g/cm³, so its chemistry is assumed, and a deposited film has more defects. The learned potential PET-MAD-S 1.6 then relaxed each, with or without a brief anneal, and kept whichever of 50 or more local disturbances lowered it, and r²SCAN+rVV10 relaxed it to zero stress. This record uses 2 of them.", "check_against_measurements": "We found no measured energy of solution or charge level to check these against. Ten ions' bonds in silica, two silicate glasses and As₂Se₃ were a mean of 3.7% from those in X-ray absorption, and mostly too long, which missed our mark of 3%. The measured ions have compensating charges nearby, which these lack, and six are in a glass of another composition.", "known_errors": "Cells scatter by a median 0.14 eV, and in 10 trials another seed's first search moved the stablest energy by a mean of 0.15 eV (each about 6% of a typical one), and at worst by 0.65 eV. In cells four times as large, 9 energies at charge +1 moved by a mean of 0.02 eV (about 1%), 16 at +2 by 0.10 eV (2%), and 10 at higher charges by 0.25 eV (5%), and at worst by 0.53 eV. About a tenth of charged sites have a potential that is centred away from the guest, and can be further off. VASP's r²SCAN, at the same structures, differed from 21 energies of solution by a mean of 0.04 eV (1.5%). A search twice as hard found a site over 0.1 eV lower for 16 of 81 charges, and ended that much higher for 3. Real films have rarer and deeper sites, and other defects, than a few small cells do, and their density may differ.", "film_alone": {"atoms_in_a_cell": {"Si": 36, "O": 72}, "density_g_per_cm3": 2.27, "r²SCAN_permittivity_at_Γ_as_a_median_of_three_cells": {"static": 3.81, "optical": 2.13}, "gap_at_Γ_eV": {"r²SCAN": 6.45, "r²SCAN+rVV10": 6.32, "PBEsol": 5.72, "HSE06": 7.55, "DD-PBE0": 10.63}}, "definitions": "An energy of solution is that of moving one atom from its own crystal (rhombohedral Bi, relaxed in each semilocal method on a dense mesh), or from the vacuum, to the lowest site found in a cell. Any electrons go to or from the middle of that method's gap. A real contact sets another Fermi level, and each eV higher adds the charge × 1 eV, so a negative energy needn't mean that the metal dissolves. A charge is the whole cell's, and needn't be the guest's oxidation state. Its images are corrected by Kumagai and Oba's scheme. Charges from −1 to +3 were tried. A learned potential relaxed over 100 starts in a cell, in its voids and its bonds, and at each charge r²SCAN relaxed the lowest few and some others. The guest replaces no atom, so a slow reaction with the film could end lower. A charge has values only if r²SCAN leaves no loose electron, hole or spin in the film in at least half of the cells, though the film's own bonds may take up or give a pair of electrons. A level under 0 or over the gap lies in a band. Two of the film's atoms count as bonded up to 0.33 Å over their covalent radii's sum, unless both are Si, Ge, B or P and they share two or more N, O or C neighbours. A bond is listed as broken or made only if their distance also changes by over 0.5 Å, and a metal's contacts with metals, Si or Ge aren't listed.", "stablest_charge_at_mid-gap": {"r²SCAN": "0", "r²SCAN+rVV10": "0", "PBEsol": "+1", "HSE06": "+1", "DD-PBE0": "+1"}, "its_mean_energy_of_solution_eV": {"from_its_crystal": {"r²SCAN": 2.36, "r²SCAN+rVV10": 2.22, "PBEsol": 2.82}, "from_the_free_atom": {"r²SCAN": 0.08, "r²SCAN+rVV10": -0.33, "PBEsol": -0.08, "HSE06": 0.1, "DD-PBE0": -0.17}}, "references'_moments_μB": {"the_free_atom": 3.0}, "mean_charge_levels_over_the_valence_edge_eV": {"r²SCAN": {"+3/+2": 0.41, "+2/+1": 1.36, "+1/0": 3.13, "0/−1": 5.29}, "r²SCAN+rVV10": {"+3/+2": 0.42, "+2/+1": 1.38, "+1/0": 3.13, "0/−1": 5.25}, "PBEsol": {"+3/+2": 0.44, "+2/+1": 1.38, "+1/0": 3.04, "0/−1": 4.53}, "HSE06": {"+3/+2": 1.25, "+2/+1": 2.2, "+1/0": 4.04, "0/−1": 6.18}, "DD-PBE0": {"+3/+2": 2.91, "+2/+1": 3.9, "+1/0": 5.83, "0/−1": 8.32}}, "methods_agree_on": {"the_stablest_charge": false, "the_sign_from_its_crystal": true, "the_sign_from_the_free_atom": false}, "by_charge": {"−1": {"mean_from_its_crystal_eV": {"r²SCAN": 4.43, "r²SCAN+rVV10": 4.31, "PBEsol": 4.68}, "mean_from_the_free_atom_eV": {"r²SCAN": 2.15, "r²SCAN+rVV10": 1.76, "PBEsol": 1.78, "HSE06": 2.76, "DD-PBE0": 3.36}, "r²SCAN_lowest_sites": {"cell 1": {"from_its_crystal_eV": 4.25, "charge_correction_in_that_eV": 0.32, "film's_bonds_changed": {"broken": {"Si–O": 1}, "made": {"Si–O": 1}}, "neighbours_Å": "Si 2.63", "guest's_Bader_charge_e": 0.13, "cell's_moment_μB": 2.0, "guest's_Hirshfeld_moment_μB": 1.56, "highest_filled_level": {"over_the_film's_valence_edge_eV": 4.2, "share_on_the_guest": 0.68}, "lowest_empty_level": {"over_the_film's_valence_edge_eV": 5.69, "share_on_the_guest": 0.68}, "atoms_within_3.6_Å_of_the_guest_xyz": "Si -0.25 2.42 -0.98; O -0.53 -1.68 -2.47; O -0.28 1.91 2.59; O -0.08 3.35 0.37; O 2.03 -2.07 -1.82; O 1.03 2.80 -1.92; O -1.89 -2.44 1.85"}, "cell 2": {"from_its_crystal_eV": 4.61, "charge_correction_in_that_eV": 0.42, "film's_bonds_changed": "none", "neighbours_Å": "Si 2.70", "guest's_Bader_charge_e": -0.04, "cell's_moment_μB": 2.0, "guest's_Hirshfeld_moment_μB": 1.68, "highest_filled_level": {"over_the_film's_valence_edge_eV": 4.78, "share_on_the_guest": 0.75}, "lowest_empty_level": {"over_the_film's_valence_edge_eV": 6.41, "share_on_the_guest": 0.69}, "atoms_within_3.6_Å_of_the_guest_xyz": "Si -2.69 0.25 0.11; O -2.48 -0.29 1.81; O -2.66 1.11 -1.45; O 2.41 0.82 -2.30; O -1.19 1.78 2.80; O -3.30 -1.21 -0.40; O 3.30 1.25 0.23"}}}, "0": {"mean_from_its_crystal_eV": {"r²SCAN": 2.36, "r²SCAN+rVV10": 2.22, "PBEsol": 3.01}, "mean_from_the_free_atom_eV": {"r²SCAN": 0.08, "r²SCAN+rVV10": -0.33, "PBEsol": 0.11, "HSE06": 0.36, "DD-PBE0": 0.35}, "r²SCAN_lowest_sites": {"cell 1": {"from_its_crystal_eV": 2.4, "film's_bonds_changed": "none", "neighbours_Å": "none (the nearest is O at 3.27)", "guest's_Bader_charge_e": 0.13, "cell's_moment_μB": 3.0, "guest's_Hirshfeld_moment_μB": 2.47, "highest_filled_level": {"over_the_film's_valence_edge_eV": 3.58, "share_on_the_guest": 0.74}, "lowest_empty_level": {"over_the_film's_valence_edge_eV": 5.63, "share_on_the_guest": 0.73}, "atoms_within_3.6_Å_of_the_guest_xyz": "O 1.84 -1.91 1.91; O -1.38 1.73 -2.56; O -2.74 1.99 -0.39; O 0.77 -2.69 -1.98; O 2.48 2.31 1.10"}, "cell 2": {"from_its_crystal_eV": 2.31, "film's_bonds_changed": "none", "neighbours_Å": "none (the nearest is O at 3.23)", "guest's_Bader_charge_e": 0.13, "cell's_moment_μB": 3.0, "guest's_Hirshfeld_moment_μB": 2.5, "highest_filled_level": {"over_the_film's_valence_edge_eV": 3.48, "share_on_the_guest": 0.76}, "lowest_empty_level": {"over_the_film's_valence_edge_eV": 5.63, "share_on_the_guest": 0.72}, "atoms_within_3.6_Å_of_the_guest_xyz": "O -2.75 1.48 0.85; O 2.37 -2.15 -1.23; O -0.34 -1.94 2.96"}}}, "+1": {"mean_from_its_crystal_eV": {"r²SCAN": 2.45, "r²SCAN+rVV10": 2.25, "PBEsol": 2.82}, "mean_from_the_free_atom_eV": {"r²SCAN": 0.17, "r²SCAN+rVV10": -0.3, "PBEsol": -0.08, "HSE06": 0.1, "DD-PBE0": -0.17}, "r²SCAN_lowest_sites": {"cell 1": {"from_its_crystal_eV": 2.43, "charge_correction_in_that_eV": 0.41, "film's_bonds_changed": "none", "neighbours_Å": "O 2.51, O 2.51", "guest's_Bader_charge_e": 0.86, "cell's_moment_μB": 2.0, "guest's_Hirshfeld_moment_μB": 1.66, "highest_filled_level": {"over_the_film's_valence_edge_eV": 1.28, "share_on_the_guest": 0.77}, "lowest_empty_level": {"over_the_film's_valence_edge_eV": 3.44, "share_on_the_guest": 0.73}, "atoms_within_3.6_Å_of_the_guest_xyz": "O -0.16 2.41 0.68; O -0.38 -1.91 -1.59; Si -0.35 3.29 -0.70; O -0.28 1.52 3.02; O 0.95 2.95 -1.57; O -2.93 -1.71 -0.81; O 2.12 -2.53 -1.19; Si -1.97 -2.14 -2.03"}, "cell 2": {"from_its_crystal_eV": 2.47, "charge_correction_in_that_eV": 0.41, "film's_bonds_changed": "none", "neighbours_Å": "O 2.47, O 2.52", "guest's_Bader_charge_e": 0.85, "cell's_moment_μB": 2.0, "guest's_Hirshfeld_moment_μB": 1.67, "highest_filled_level": {"over_the_film's_valence_edge_eV": 1.42, "share_on_the_guest": 0.76}, "lowest_empty_level": {"over_the_film's_valence_edge_eV": 3.49, "share_on_the_guest": 0.75}, "atoms_within_3.6_Å_of_the_guest_xyz": "O 2.29 -0.23 -0.90; O -2.48 0.32 0.23; O -2.04 1.84 -1.85; O 1.03 0.44 -3.15; Si 2.30 -0.33 -2.57; Si -3.02 1.69 -0.58; Si -3.17 -0.64 1.42; O 3.16 0.25 1.62; O -2.19 -0.77 2.71; Si 3.57 -0.38 0.18"}}}, "+2": {"mean_from_its_crystal_eV": {"r²SCAN": 4.31, "r²SCAN+rVV10": 4.03, "PBEsol": 4.3}, "mean_from_the_free_atom_eV": {"r²SCAN": 2.03, "r²SCAN+rVV10": 1.49, "PBEsol": 1.4, "HSE06": 1.68, "DD-PBE0": 1.25}, "r²SCAN_lowest_sites": {"cell 1": {"from_its_crystal_eV": 4.37, "charge_correction_in_that_eV": 1.63, "film's_bonds_changed": "none", "neighbours_Å": "O 2.29, O 2.49, O 2.73", "guest's_Bader_charge_e": 1.53, "cell's_moment_μB": 1.0, "guest's_Hirshfeld_moment_μB": 0.79, "highest_filled_level": {"over_the_film's_valence_edge_eV": -0.03, "share_on_the_guest": 0.69}, "lowest_empty_level": {"over_the_film's_valence_edge_eV": 1.81, "share_on_the_guest": 0.69}, "atoms_within_3.6_Å_of_the_guest_xyz": "O 1.97 0.22 -1.15; O -0.13 2.40 -0.66; O 0.88 -2.56 -0.36; O -1.43 2.01 1.40; O -1.56 -2.19 -0.91; O 2.71 1.54 0.94; Si -1.55 2.89 0.05; O 0.66 -0.83 -3.13; O 2.21 -1.85 1.72; Si 2.93 1.53 -0.64; Si -0.34 -3.23 -1.25; Si 2.17 -0.47 -2.70"}, "cell 2": {"from_its_crystal_eV": 4.26, "charge_correction_in_that_eV": 1.67, "film's_bonds_changed": "none", "neighbours_Å": "O 2.31, O 2.46, O 2.50", "guest's_Bader_charge_e": 1.52, "cell's_moment_μB": 1.0, "guest's_Hirshfeld_moment_μB": 0.8, "highest_filled_level": {"over_the_film's_valence_edge_eV": -0.32, "share_on_the_guest": 0.7}, "lowest_empty_level": {"over_the_film's_valence_edge_eV": 1.52, "share_on_the_guest": 0.7}, "atoms_within_3.6_Å_of_the_guest_xyz": "O 0.28 0.96 -2.09; O -1.30 2.01 0.57; O 1.45 -1.98 -0.45; O 0.16 -1.41 -2.60; O -2.84 -0.06 -1.45; O 0.58 3.19 -0.78; O -1.83 0.71 2.70; Si 1.46 -2.25 -2.11; Si -0.09 -0.05 -3.43; O 2.31 -1.59 2.05; Si -0.46 3.44 0.44; Si 0.82 2.55 -2.24; Si -2.54 1.73 1.67; Si 2.73 -2.25 0.63"}}}, "+3": {"mean_from_its_crystal_eV": {"r²SCAN": 7.12, "r²SCAN+rVV10": 6.77, "PBEsol": 6.72}, "mean_from_the_free_atom_eV": {"r²SCAN": 4.84, "r²SCAN+rVV10": 4.23, "PBEsol": 3.82, "HSE06": 4.21, "DD-PBE0": 3.65}, "r²SCAN_lowest_sites": {"cell 1": {"from_its_crystal_eV": 7.4, "charge_correction_in_that_eV": 3.65, "film's_bonds_changed": "none", "neighbours_Å": "O 2.25, O 2.26, O 2.29, O 2.37", "guest's_Bader_charge_e": 2.12, "cell's_moment_μB": 0, "lowest_empty_level": {"over_the_film's_valence_edge_eV": 1.09, "share_on_the_guest": 0.57}, "atoms_within_3.6_Å_of_the_guest_xyz": "O 0.06 0.33 -2.23; O -2.26 -0.01 0.18; O -0.22 2.24 0.37; O -0.75 -1.77 -1.38; O -1.33 -2.23 0.92; O 1.11 -2.55 0.06; Si -0.44 -2.94 -0.25; Si -0.26 -1.23 -2.85; Si 1.17 2.68 1.26; O 2.41 2.18 0.39; Si -2.82 -1.54 0.68; O 1.11 1.86 2.63; Si -3.31 1.15 -0.53"}, "cell 2": {"from_its_crystal_eV": 6.85, "charge_correction_in_that_eV": 3.21, "film's_bonds_changed": {"broken": {"Si–O": 1}, "made": {"Si–O": 1}}, "neighbours_Å": "O 2.00, O 2.48, O 2.63", "guest's_Bader_charge_e": 2.08, "cell's_moment_μB": 0, "lowest_empty_level": {"over_the_film's_valence_edge_eV": 0.83, "share_on_the_guest": 0.57}, "atoms_within_3.6_Å_of_the_guest_xyz": "O -0.36 -0.84 -1.77; O 2.29 0.76 -0.55; O -0.82 2.47 0.43; O -0.18 -2.47 1.25; O -1.23 0.97 2.34; O -2.35 -1.51 0.36; O 0.52 2.24 -1.64; Si 2.13 2.26 -1.31; Si -1.79 -2.35 1.66; Si -0.71 3.19 -1.06; Si -1.70 2.46 1.82; Si -1.40 -1.61 -2.80"}}}}, "run_times": ["the guest's starting places, by geometry alone, 2 runs: 8 to 11 s each on 4 vCPUs (AMD EPYC 9755).", "relaxations with a learned potential, and not DFT, 20 runs (109 atoms): 2 to 27 s each on one shared H100.", "relaxations at each charge, in r²SCAN at the searches' cutoff, in our DFT code, 2 runs (109 atoms): 136 to 172 s each on one H100.", "single points in r²SCAN, then r²SCAN+rVV10, then PBEsol, with the search for lower states, in our DFT code, 12 runs (108 to 109 atoms): 51 to 692 s each on 8 vCPUs (AMD EPYC, AMD EPYC 9755).", "single points in HSE06, then DD-PBE0, with the search for lower states, in our DFT code, 2 runs (108 atoms): 14 to 21 s each on one H200.", "single points in HSE06, then DD-PBE0, with the search for lower states, in our DFT code, 10 runs (109 atoms): 14 to 62 s each on one H100.", "relaxations of the film with the guest taken out, in r²SCAN at the searches' cutoff, in our DFT code, 2 runs (108 atoms): 196 to 232 s each on 4 vCPUs (AMD EPYC 9755).", "single points in r²SCAN, with the search for lower states, in our DFT code (108 atoms): 79 s on 8 vCPUs (AMD EPYC 9755).", "the free atom in r²SCAN, in our DFT code (1 atoms): 50 s on 8 vCPUs (AMD EPYC).", "the free atom in r²SCAN+rVV10, in our DFT code (1 atoms): 84 s on 8 vCPUs (AMD EPYC).", "the free atom in PBEsol, in our DFT code (1 atoms): 26 s on 8 vCPUs (AMD EPYC).", "the free atom in HSE06, in our DFT code (1 atoms): 40 s on 8 vCPUs (AMD EPYC).", "the free atom in DD-PBE0, in our DFT code (1 atoms): 46 s on 8 vCPUs (AMD EPYC).", "the guest's own crystal, relaxed in r²SCAN, in our DFT code (2 atoms): 26 s on 8 vCPUs (AMD EPYC).", "the guest's own crystal, relaxed in r²SCAN+rVV10, in our DFT code (2 atoms): 35 s on 8 vCPUs (AMD EPYC).", "the guest's own crystal, relaxed in PBEsol, in our DFT code (2 atoms): 16 s on 8 vCPUs (AMD EPYC)."]}